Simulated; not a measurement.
{"material": "amorphous SiO₂/largely crystalline HfO₂ with an oxide layer of In", "family": "dipole layers between amorphous silica and largely crystalline hafnia", "design": {"dopant": "In", "codopant": null, "share": 50}, "added_cations_1e14_per_cm2": {"In": 7.26}, "method": "Learned potentials made this structure. NEP89 quenched the two films, and PET-MAD relaxed them, and then, with every mass set to 25 u, melted the middle of the stack at 5000 K, held it at 3200 K for 4.5 ps, cooled it to 1400 K in 9 ps and then to 100 K, and relaxed it. r²SCAN at 500 eV (PAW, Γ point, dipole correction) then relaxed it for up to 12 steps, towards 0.12 eV/Å. Atoms tagged 0 stayed where the potentials put them, and those tagged 2 moved as one body. The undoped stacks' and crystalline oxides' values were calculated beforehand in the DFT code, with the same PAW files. A threshold shift is the vacuum step of a blank, which is the same stack with a layer of HfO₂, less this stack's.", "check_against_measurements": "This method missed its check: for six elements, differences between mean shifts were 0.32 V off, where 0.25 was allowed and predicting no change gives 0.44. That supports a large change's direction, and not its size. The other quantities are unchecked. No measured shift was compared for In.", "limits": "There is no silicon channel, gate metal or fixed charge, and the layer was put at the interface by hand. The potentials have no explicit long-range electrostatics. PET-MAD's energies favour large dipoles more than r²SCAN's do, so it probably exaggerates differences between layers. The slab's free faces can set its gap. The melt's height is fixed by an assumed volume for each oxide, which the added thickness mostly repeats.", "note": "This is one small glass. Its step scatters from glass to glass by 0.6 to 1.2 V, depending on the layer, so only the mean of many is a prediction. A state's shares are as the DFT code divides it among the atoms, and another division would give other shares.", "zero_of_the_shifts": "The blank only adds HfO₂ to HfO₂, which should shift nothing, yet its vacuum step lies 0.26 ± 0.05 V from that of the stack with no layer, for an unknown cause. So the zero of these shifts is unsure by about that much, and those from the blank were mostly more negative than the measured ones. This layer's mean shift is negative from the blank and positive from the stack with no layer, so the calculation doesn't show which way it moves a threshold.", "threshold_shift_of_all_cells_V": {"mean": -0.026, "standard_error": 0.066, "cells": 124, "mean_from_the_stack_with_no_layer": 0.25}, "r2SCAN": {"vacuum_step_hafnia_less_silica_eV": -1.442, "slab_gap_eV": 3.402, "highest_filled_state_shares": {"O": 0.96, "Si": 0.03, "Hf": 0.0, "In": 0.01}, "lowest_empty_state_shares": {"O": 0.55, "Si": 0.02, "Hf": 0.09, "In": 0.33}, "threshold_shift_V": 0.024, "largest_force_left_eV_per_angstrom": 0.073, "dopants": {"In": {"effective_coordination_number": 4.87, "oxygen_bond_angstrom": 2.134, "share_of_its_oxygens_on_Si": 0.33, "share_of_its_oxygens_on_Hf": 0.73}}, "Si_O_Si_bridges": 41, "oxygens_on_one_Si": 14, "O_O_bonds": 0}, "structure_from_the_learned_potentials": {"cell_angstrom": [10.5, 10.5, 29.0], "elements": "O O O O O O Si O O O O O Si Si O O Si O O Si O O Si Si O O O Si O Si Si O O O O O Si O O O Si O O Si Si Si O Si Si Si Si Si O O Si Si O O O O O Si O O Si O O O O O O O Hf O Hf Hf O Hf Hf Hf O Hf O O O O O O O Hf Hf O Hf Hf O O O O Hf O O O Hf O O O O Hf O O O O O Hf O O O Hf Hf Hf O Hf O O O Hf Hf O O O O O O O O O O Hf Hf O O O Hf O O O O In O In O O O O In O O In In In O In In O", "tags": "11011101000011110100001111110101011001101010001011111001111110011000000121112121222212212121211121221121211211122111211112222122112212222121112211111111111111111111", "positions_angstrom": [[5.902, 4.947, 12.382], [4.096, 3.528, 15.016], [5.738, 10.232, 6.244], [7.376, 7.37, 13.763], [1.646, 2.946, 14.4], [4.314, 0.84, 10.755], [6.43, 6.566, 7.473], [2.451, 5.406, 13.928], [1.25, 0.537, 7.357], [0.655, 1.933, 5.237], [3.642, 8.702, 6.682], [6.142, 5.999, 8.994], [4.794, 4.116, 11.528], [4.877, 6.431, 9.907], [10.054, 1.355, 9.047], [1.404, 7.855, 14.448], [0.728, 7.141, 7.874], [2.258, 1.866, 9.389], [9.621, 7.134, 5.327], [8.644, 1.46, 8.212], [10.139, 5.967, 7.631], [3.02, 0.403, 5.564], [1.135, 6.368, 13.718], [7.558, 8.716, 14.625], [2.966, 7.978, 11.82], [5.042, 9.407, 12.444], [6.874, 3.873, 15.949], [2.93, 3.82, 13.938], [0.461, 9.756, 5.132], [4.508, 7.9, 12.349], [0.999, 1.764, 8.394], [4.093, 5.127, 10.451], [2.16, 6.698, 7.221], [0.807, 7.232, 9.52], [5.696, 3.069, 10.704], [4.944, 6.432, 6.758], [1.363, 0.512, 5.741], [7.622, 2.306, 9.127], [0.531, 8.857, 11.554], [7.773, 0.113, 7.986], [3.296, 0.608, 9.521], [8.379, 9.39, 5.815], [3.59, 3.52, 12.462], [7.14, 9.61, 6.872], [4.124, 10.233, 6.622], [3.674, 7.267, 7.393], [5.257, 1.22, 13.231], [10.28, 2.947, 6.222], [0.094, 7.345, 10.995], [8.0, 3.447, 14.854], [2.08, 9.298, 11.475], [7.28, 2.64, 10.672], [4.554, 7.122, 13.748], [0.056, 8.493, 7.278], [9.87, 8.713, 5.825], [4.288, 0.319, 12.292], [9.019, 7.058, 10.972], [7.583, 2.088, 14.137], [8.033, 4.734, 13.887], [10.439, 6.272, 18.086], [7.401, 10.072, 13.751], [9.252, 5.818, 6.275], [8.962, 2.128, 6.76], [5.425, 7.261, 11.178], [6.912, 1.0, 13.167], [9.746, 4.379, 5.631], [3.961, 7.389, 8.988], [6.796, 8.162, 7.536], [7.65, 5.815, 6.68], [4.055, 0.388, 8.115], [0.745, 3.134, 7.537], [2.398, 9.827, 9.976], [5.177, 6.71, 22.338], [0.694, 9.091, 17.058], [3.49, 8.158, 19.593], [10.384, 7.198, 16.194], [5.176, 2.826, 23.811], [6.838, 1.247, 19.017], [3.426, 4.122, 23.441], [0.715, 2.329, 16.036], [1.677, 2.826, 23.814], [6.928, 9.373, 23.439], [10.427, 0.343, 22.053], [6.926, 2.872, 21.857], [3.578, 10.008, 18.723], [5.179, 8.078, 23.809], [5.176, 0.018, 23.863], [2.179, 1.103, 16.735], [3.425, 2.871, 21.856], [5.075, 3.345, 16.728], [3.427, 9.372, 23.439], [8.572, 1.544, 20.162], [6.924, 4.122, 23.441], [1.787, 5.235, 18.318], [8.793, 8.841, 18.517], [6.313, 9.766, 19.034], [3.427, 0.344, 22.05], [9.332, 3.288, 15.771], [8.675, 6.708, 22.339], [10.43, 8.123, 21.853], [1.679, 3.94, 19.926], [8.932, 4.085, 19.435], [10.427, 9.37, 23.44], [0.513, 3.657, 17.677], [3.428, 5.595, 22.052], [4.501, 7.805, 17.729], [5.079, 1.653, 20.192], [1.676, 6.708, 22.337], [2.139, 6.625, 19.777], [5.083, 5.755, 16.033], [5.206, 7.363, 20.306], [8.677, 8.077, 23.81], [8.676, 0.019, 23.868], [6.894, 4.515, 19.989], [1.488, 9.062, 19.737], [6.904, 6.158, 18.821], [10.428, 2.87, 21.859], [9.265, 10.208, 17.013], [10.442, 2.685, 19.623], [3.677, 3.122, 19.858], [10.409, 0.613, 15.366], [5.178, 1.459, 22.339], [3.428, 8.121, 21.854], [1.676, 5.268, 23.864], [5.176, 5.268, 23.866], [7.072, 8.065, 19.772], [1.676, 1.458, 22.341], [8.678, 2.827, 23.814], [10.384, 1.154, 18.123], [4.97, 4.493, 20.361], [8.673, 5.268, 23.867], [6.925, 5.594, 22.052], [1.718, 1.461, 20.073], [6.93, 8.123, 21.854], [1.676, 8.076, 23.808], [6.929, 0.346, 22.051], [1.678, 0.018, 23.867], [1.703, 0.135, 18.528], [10.426, 4.122, 23.443], [3.577, 9.334, 15.509], [8.414, 6.359, 16.447], [8.679, 6.932, 20.356], [8.679, 1.46, 22.342], [10.424, 5.594, 22.053], [5.184, 1.454, 17.229], [6.49, 3.293, 18.502], [10.453, 5.876, 14.703], [6.125, 5.717, 14.255], [7.771, 0.875, 17.304], [6.438, 6.959, 16.997], [1.952, 6.402, 16.658], [2.651, 10.467, 12.568], [7.374, 1.293, 11.641], [8.3, 3.766, 11.143], [10.381, 7.832, 19.57], [3.533, 4.004, 17.963], [9.016, 8.759, 15.45], [8.088, 5.579, 11.965], [8.953, 4.65, 17.44], [1.657, 9.928, 15.233], [6.465, 8.761, 15.896], [3.523, 7.231, 15.646], [4.905, 9.915, 17.047], [0.714, 6.34, 12.153]]}, "structure_after_r2SCAN": {"cell_angstrom": [10.5, 10.5, 29.0], "elements": "O O O O O O Si O O O O O Si Si O O Si O O Si O O Si Si O O O Si O Si Si O O O O O Si O O O Si O O Si Si Si O Si Si Si Si Si O O Si Si O O O O O Si O O Si O O O O O O O Hf O Hf Hf O Hf Hf Hf O Hf O O O O O O O Hf Hf O Hf Hf O O O O Hf O O O Hf O O O O Hf O O O O O Hf O O O Hf Hf Hf O Hf O O O Hf Hf O O O O O O O O O O Hf Hf O O O Hf O O O O In O In O O O O In O O In In In O In In O", "tags": "11011101000011110100001111110101011001101010001011111001111110011000000121112121222212212121211121221121211211122111211112222122112212222121112211111111111111111111", "positions_angstrom": [[6.121, 5.103, 12.395], [4.146, 3.842, 15.065], [5.738, 10.232, 6.244], [7.637, 7.638, 13.78], [1.739, 3.286, 14.285], [4.384, 1.076, 10.728], [6.43, 6.566, 7.473], [2.678, 5.709, 13.815], [1.25, 0.537, 7.357], [0.655, 1.933, 5.237], [3.642, 8.702, 6.682], [6.142, 5.999, 8.994], [4.97, 4.275, 11.582], [4.93, 6.523, 9.924], [10.048, 1.36, 9.053], [1.566, 8.157, 14.356], [0.728, 7.141, 7.874], [2.26, 1.898, 9.378], [9.621, 7.134, 5.327], [8.644, 1.46, 8.212], [10.139, 5.967, 7.631], [3.02, 0.403, 5.564], [1.33, 6.633, 13.685], [7.806, 9.009, 14.576], [3.128, 8.113, 11.916], [5.22, 9.607, 12.301], [6.961, 4.132, 15.492], [3.07, 4.112, 13.905], [0.461, 9.756, 5.132], [4.712, 8.087, 12.318], [0.999, 1.764, 8.394], [4.168, 5.27, 10.573], [2.16, 6.698, 7.221], [0.878, 7.315, 9.503], [5.823, 3.253, 10.692], [4.944, 6.432, 6.758], [1.363, 0.512, 5.741], [7.591, 2.376, 9.003], [0.682, 9.009, 11.554], [7.773, 0.113, 7.986], [3.364, 0.707, 9.528], [8.379, 9.39, 5.815], [3.794, 3.653, 12.515], [7.14, 9.61, 6.872], [4.124, 10.233, 6.622], [3.674, 7.267, 7.393], [5.476, 1.405, 13.177], [10.28, 2.947, 6.222], [0.2, 7.519, 10.98], [8.272, 3.682, 14.642], [2.239, 9.421, 11.547], [7.374, 2.769, 10.544], [4.868, 7.366, 13.736], [0.056, 8.493, 7.278], [9.87, 8.713, 5.825], [4.467, 0.521, 12.25], [9.12, 7.268, 10.924], [7.926, 2.299, 13.921], [8.47, 4.954, 13.678], [10.688, 6.66, 17.995], [7.636, 10.292, 13.618], [9.252, 5.818, 6.275], [8.962, 2.128, 6.76], [5.554, 7.418, 11.11], [7.137, 1.207, 13.045], [9.746, 4.379, 5.631], [3.961, 7.389, 8.988], [6.796, 8.162, 7.536], [7.65, 5.815, 6.68], [4.055, 0.388, 8.115], [0.745, 3.134, 7.537], [2.573, 9.895, 10.045], [5.476, 7.185, 22.23], [0.968, 9.477, 16.943], [3.774, 8.583, 19.483], [10.639, 7.567, 16.116], [5.475, 3.301, 23.704], [7.108, 1.687, 18.852], [3.725, 4.597, 23.334], [0.912, 2.674, 15.962], [1.976, 3.301, 23.706], [7.226, 9.848, 23.331], [10.726, 0.818, 21.945], [7.225, 3.347, 21.749], [3.859, 10.432, 18.6], [5.478, 8.553, 23.702], [5.475, 0.493, 23.756], [2.434, 1.481, 16.588], [3.723, 3.346, 21.749], [5.31, 3.786, 16.632], [3.725, 9.847, 23.331], [8.854, 1.995, 20.033], [7.223, 4.597, 23.334], [2.038, 5.646, 18.236], [9.082, 9.255, 18.399], [6.612, 10.216, 18.92], [3.725, 0.819, 21.942], [9.465, 3.551, 15.744], [8.973, 7.183, 22.232], [10.729, 8.597, 21.745], [1.939, 4.387, 19.848], [9.244, 4.544, 19.404], [10.726, 9.845, 23.333], [0.757, 4.063, 17.582], [3.726, 6.07, 21.944], [4.768, 8.204, 17.637], [5.403, 2.134, 20.069], [1.975, 7.183, 22.229], [2.403, 7.07, 19.684], [5.382, 6.058, 16.026], [5.489, 7.823, 20.208], [8.976, 8.552, 23.702], [8.975, 0.494, 23.761], [7.172, 4.93, 19.894], [1.768, 9.506, 19.626], [7.182, 6.613, 18.792], [10.726, 3.345, 21.752], [9.527, 10.588, 16.893], [10.706, 3.107, 19.526], [3.913, 3.528, 19.747], [10.658, 0.954, 15.257], [5.476, 1.934, 22.231], [3.726, 8.596, 21.747], [1.975, 5.743, 23.757], [5.475, 5.743, 23.758], [7.361, 8.52, 19.681], [1.975, 1.933, 22.233], [8.977, 3.302, 23.706], [10.658, 1.554, 18.005], [5.252, 4.896, 20.198], [8.972, 5.743, 23.76], [7.224, 6.069, 21.944], [2.03, 1.912, 19.945], [7.229, 8.598, 21.746], [1.975, 8.551, 23.7], [7.228, 0.821, 21.943], [1.976, 0.492, 23.759], [1.982, 0.554, 18.406], [10.724, 4.597, 23.335], [3.846, 9.677, 15.406], [8.626, 6.676, 16.363], [8.982, 7.41, 20.257], [8.977, 1.934, 22.234], [10.723, 6.069, 21.946], [5.46, 1.892, 17.202], [6.914, 3.808, 18.259], [10.742, 6.124, 14.766], [6.492, 5.967, 14.233], [8.041, 1.268, 17.154], [6.692, 7.342, 16.953], [2.245, 6.816, 16.598], [2.832, 10.625, 12.609], [7.513, 1.429, 11.492], [8.456, 3.879, 10.893], [10.681, 8.252, 19.451], [3.778, 4.429, 17.893], [9.266, 9.096, 15.378], [8.267, 5.657, 11.746], [9.197, 4.997, 17.365], [1.926, 10.278, 15.095], [6.732, 9.145, 15.849], [3.841, 7.569, 15.597], [5.169, 10.337, 16.925], [0.796, 6.525, 12.156]]}, "run_times": ["melt and quench of 2 cells with the learned potential PET-MAD, 64 runs (164 atoms): 2,241 to 4,167 s each on 4 vCPUs (AMD EPYC, Intel Xeon).", "r²SCAN relaxation, 127 runs (164 atoms): 98 to 1,196 s each on 16 vCPUs (AMD EPYC, Intel Xeon).", "HSE06 single point, 4 runs (164 atoms): 420 to 508 s each on 16 vCPUs (AMD EPYC)."]}